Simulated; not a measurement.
{"formula": "Cs2PbCd2S4", "space_group": "C2/m", "property": "spin–orbit splittings at the band edges", "method": {"name": "r²SCAN with spin–orbit coupling", "program": "dft", "known_error": "In our tests on 11 semiconductors with no atom heavier than tellurium, r²SCAN's split-off energies were typically 5% under the measured ones (in Carrier and Wei, arXiv:cond-mat/0403409), while its gaps are usually too narrow, and its spin splittings have had only one test against measurement (Sakano et al., arXiv:1205.3005)."}, "notes": ["The bands, and so the gap, were made self-consistent with spin–orbit coupling, with no atom moved.", "The crystal has an inversion, which with time reversal keeps every level twofold, so no band's spins are split.", "Coordinates of k are in the reciprocal axes of the conventional cell.", "The remaining notes are on the crystal's structure and ground state.", "The gap in r²SCAN+rVV10 is typically 20 to 30% too narrow, by our tests.", "With spin–orbit coupling a gap in r²SCAN+rVV10 is usually too narrow, so it needn't be nearer the real one than the gap without."], "values": {"r²SCAN_gap_without_the_coupling_eV": 2.15, "r²SCAN_gap_with_the_coupling_eV": 1.97, "valence_top_at": "near k = (1, 0.22, −0.5)", "conduction_bottom_at": "near k = (0.13, 0, 0.25)", "valence_spin_splitting_meV": 0, "valence_spin_splitting_coefficient_α_eV_Å": 0, "conduction_spin_splitting_meV": 0, "conduction_spin_splitting_coefficient_α_eV_Å": 0}, "structure": {"cell": {"a": 16.189, "b": 4.277, "c": 8.107, "beta": 108.68}, "sites": [["Cs", "4i", 0.1276, 0, 0.5387], ["Pb", "2a", 0, 0, 0], ["Cd", "4i", 0.3315, 0, 0.0221], ["S", "4i", 0.2053, 0, 0.1678], ["S", "4i", 0.479, 0, 0.2389]], "relaxed_in": "r²SCAN+rVV10", "starting_structure": "a calculated one from the Alexandria database"}, "ground_state": {"method": "r²SCAN+rVV10", "program": "dft", "energy_above_hull_meV_per_atom": 8, "magnetic_order": "none"}, "notes_on_the_results": {"notes": ["Without the coupling, neither edge is a threefold level that lies clear of the other bands, so no split-off energy is given."]}, "run_times": {"this_property": ["r²SCAN single point, 2 runs (9 atoms): 8 s (36 k-points) and 17 s (160 k-points) on 4 vCPUs (Intel Xeon).", "r²SCAN single point with band energies, 3 runs (9 atoms, 36 k-points): from 13 s (bands at 86 k-points) to 17 s (bands at 54 k-points) on 4 vCPUs (Intel Xeon), summing to 44 s.", "r²SCAN+SOC single point with band energies (9 atoms, 36 k-points, with a search for the band edges over many further k-points): 13 s on 16 vCPUs (Intel Xeon).", "Together these used 8.1 vCPU-minutes."]}}